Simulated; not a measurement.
{"formula": "BaGaGe", "space_group": "P6_3/mmc", "property": "shifts of the vibrations at Γ with pressure", "method": {"name": "harmonic modes at Γ, from force constants by perturbation theory in r²SCAN, in cells with 2% less and more volume, with the shape and atoms relaxed", "program": "The DFT code, with our own scripts for the modes and their slopes", "known_error": "In our only test on a metal, Sb, the slope was nearly twice the measured one, while in 14 insulators without moments, half of 62 measured slopes, all under 10 cm⁻¹ per GPa, were met within 0.4."}, "notes": ["A Grüneisen parameter is −d ln ν/d ln V, and a slope is that times the frequency over the bulk modulus, both at zero pressure and 0 K.", "Under 50 cm⁻¹ neither a Grüneisen parameter nor a slope counts as a value, since a small error in the forces can change them much.", "In our tests, two codes' Grüneisen parameters differed by up to 0.15 for lines above 170 cm⁻¹, and mostly by up to 0.4 for those from 90 to 150, and none under 90 was compared. For a line near 90 cm⁻¹ that pressure softens fast, they were −5.9 and −4.4.", "In our tests on 20 non-magnetic metals in r²SCAN, 1.5 times the k-points along each axis changed the highest line's Grüneisen parameter by 3% or less in 18, and by 10 and 14% in the other two.", "The k-points can move a metal's low modes far: in our tests a denser mesh raised one by half in one metal, and made a large imaginary one real in another.", "Wavevectors q are in the reciprocal axes of the conventional cell."], "caution": "Some of these results are doubtful; see the notes after them.", "structure": {"cell": {"a": 4.33, "c": 20.593}, "sites": [["Ba", "2a", 0, 0, 0], ["Ba", "2b", 0, 0, 0.25], ["Ga", "4f", "1/3", "2/3", 0.1351], ["Ge", "4f", "1/3", "2/3", 0.6165]], "relaxed_in": "r²SCAN", "starting_structure": "a calculated one from the Materials Project"}, "values": {"highest_mode_slope_cm-1_per_GPa": 8.1, "highest_mode_gruneisen_parameter": 1.58, "least_gruneisen_parameter_of_modes_from_50_cm-1": -1.9, "modes": [{"frequency_cm-1": 40, "symmetry": "E2g", "allowed_in": "Raman", "gruneisen_parameter": null, "slope_cm-1_per_GPa": null, "kinetic_energy_and_motion": "Ba 44%, Ga 29%, Ge 27%"}, {"frequency_cm-1": 42, "symmetry": "E2u", "allowed_in": "neither Raman nor infrared", "gruneisen_parameter": null, "slope_cm-1_per_GPa": null, "kinetic_energy_and_motion": "Ba 49%, Ge 28%, Ga 23%"}, {"frequency_cm-1": 55, "symmetry": "B2u", "allowed_in": "neither Raman nor infrared", "gruneisen_parameter": 1.6, "slope_cm-1_per_GPa": 1.9, "kinetic_energy_and_motion": "Ba 47%, Ga 29%, Ge 24%"}, {"frequency_cm-1": 58, "symmetry": "B1g", "allowed_in": "neither Raman nor infrared", "gruneisen_parameter": 1.3, "slope_cm-1_per_GPa": 1.7, "kinetic_energy_and_motion": "Ba 50%, Ga 30%, Ge 21%"}, {"frequency_cm-1": 72, "symmetry": "E1g", "allowed_in": "Raman", "gruneisen_parameter": 1.6, "slope_cm-1_per_GPa": 2.4, "kinetic_energy_and_motion": "Ge 51%, Ga 49%"}, {"frequency_cm-1": 76, "symmetry": "E1u", "allowed_in": "infrared", "gruneisen_parameter": 1.8, "slope_cm-1_per_GPa": 3.0, "kinetic_energy_and_motion": "Ba 99%"}, {"frequency_cm-1": 77, "symmetry": "B1g", "allowed_in": "neither Raman nor infrared", "gruneisen_parameter": -1.7, "slope_cm-1_per_GPa": -2.9, "kinetic_energy_and_motion": "Ga 68%, Ge 19%"}, {"frequency_cm-1": 78, "symmetry": "B2u", "allowed_in": "neither Raman nor infrared", "gruneisen_parameter": -0.9, "slope_cm-1_per_GPa": -1.5, "kinetic_energy_and_motion": "Ge 73%, Ga 19%"}, {"frequency_cm-1": 79, "symmetry": "A1g", "allowed_in": "Raman", "gruneisen_parameter": -1.9, "slope_cm-1_per_GPa": -3.3, "kinetic_energy_and_motion": "Ga 75%, Ge 25%"}, {"frequency_cm-1": 79, "symmetry": "A2u", "allowed_in": "infrared", "gruneisen_parameter": 0.9, "slope_cm-1_per_GPa": 1.5, "kinetic_energy_and_motion": "Ba 42%, Ga 29%, Ge 29%"}, {"frequency_cm-1": 92, "symmetry": "E2u", "allowed_in": "neither Raman nor infrared", "gruneisen_parameter": 1.7, "slope_cm-1_per_GPa": 3.5, "kinetic_energy_and_motion": "Ba 51%, Ga 26%, Ge 24%"}, {"frequency_cm-1": 97, "symmetry": "A1g", "allowed_in": "Raman", "gruneisen_parameter": 1.3, "slope_cm-1_per_GPa": 2.8, "kinetic_energy_and_motion": "Ge 75%, Ga 25%"}, {"frequency_cm-1": 98, "symmetry": "E2g", "allowed_in": "Raman", "gruneisen_parameter": 1.6, "slope_cm-1_per_GPa": 3.4, "kinetic_energy_and_motion": "Ba 56%, Ge 25%, Ga 19%"}, {"frequency_cm-1": 101, "symmetry": "E1u", "allowed_in": "infrared", "gruneisen_parameter": 1.6, "slope_cm-1_per_GPa": 3.7, "kinetic_energy_and_motion": "Ba 52%, Ge 27%, Ga 21%"}, {"frequency_cm-1": 104, "symmetry": "A2u", "allowed_in": "infrared", "gruneisen_parameter": 0.0, "slope_cm-1_per_GPa": 0.0, "kinetic_energy_and_motion": "Ba 58%, Ge 25%, Ga 16%"}, {"frequency_cm-1": 113, "symmetry": "B2u", "allowed_in": "neither Raman nor infrared", "gruneisen_parameter": 0.8, "slope_cm-1_per_GPa": 2.0, "kinetic_energy_and_motion": "Ga 52%, Ba 46%"}, {"frequency_cm-1": 115, "symmetry": "B1g", "allowed_in": "neither Raman nor infrared", "gruneisen_parameter": 1.0, "slope_cm-1_per_GPa": 2.5, "kinetic_energy_and_motion": "Ge 60%, Ba 38%"}, {"frequency_cm-1": 118, "symmetry": "A2u", "allowed_in": "infrared", "gruneisen_parameter": 1.6, "slope_cm-1_per_GPa": 4.3, "kinetic_energy_and_motion": "Ba 51%, Ga 29%, Ge 20%"}, {"frequency_cm-1": 232, "symmetry": "E1u", "allowed_in": "infrared", "gruneisen_parameter": 1.59, "slope_cm-1_per_GPa": 8.1, "kinetic_energy_and_motion": "Ga 52%, Ge 47%; stretches Ga–Ge"}, {"frequency_cm-1": 232, "symmetry": "E1g", "allowed_in": "Raman", "gruneisen_parameter": 1.55, "slope_cm-1_per_GPa": 7.9, "kinetic_energy_and_motion": "Ga 51%, Ge 49%; stretches Ga–Ge"}, {"frequency_cm-1": 233, "symmetry": "E2u", "allowed_in": "neither Raman nor infrared", "gruneisen_parameter": 1.55, "slope_cm-1_per_GPa": 7.9, "kinetic_energy_and_motion": "Ga 51%, Ge 49%; stretches Ga–Ge"}, {"frequency_cm-1": 234, "symmetry": "E2g", "allowed_in": "Raman", "gruneisen_parameter": 1.58, "slope_cm-1_per_GPa": 8.1, "kinetic_energy_and_motion": "Ga 52%, Ge 48%; stretches Ga–Ge"}], "bulk_modulus_GPa": 46, "percent_change_of_axes_for_1_percent_of_volume": {"a": 0.3, "c": 0.4}}, "ground_state": {"method": "r²SCAN", "program": "dft", "energy_above_hull_meV_per_atom": 0, "magnetic_order": "none"}, "notes_on_the_results": {"notes": ["If it's really a metal, free electrons largely hide the infrared lines.", "Its harmonic spectrum, by frozen waves, has a mode of 16i cm⁻¹ at q = (1/6, 1/6, 0), so the crystal may distort at 0 K, and all of this is for the undistorted structure.", "The remaining notes are on the crystal's structure and ground state.", "An estimate puts this formula's other structure higher. It rests on a stored DFT result in the DFT code's r²SCAN+rVV10, shifted by a fit to the scale of the DFT code's r²SCAN. Only the shift depends on a structure that a learned potential relaxed."]}, "run_times": {"this_property": ["r²SCAN relaxation in a fixed cell, 5 runs (12 atoms, 432 k-points): from 11 s (1 step) to 27 s (4 steps) on 16 vCPUs (AMD EPYC), summing to 87 s.", "r²SCAN DFPT Γ-point phonons with their ground state, 3 runs (12 atoms, 432 k-points): 11 to 16 min each on 16 vCPUs, summing to 41 min.", "Together these used 11 vCPU-hours."]}}